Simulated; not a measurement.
{"formula": "Bi2Se3", "space_group": "C2/m", "property": "point defect", "of": {"defect": "Zr on Bi's site", "site": ["Bi", "4i", 0.2331, 0, 0.6989]}, "method": {"name": "r²SCAN+rVV10 supercell at one k-point, searched from several starting structures in PBEsol, corrected for its size, and set against HSE06's band edges", "program": "VASP 6.6.1, with our DFT code for the band edges and the permittivity, and pydefect 0.10.1 for the correction", "known_error": "Twenty donors' levels were 0.15 eV from measured ones on average, but the seven deeper than 0.1 eV were 0.4 off and the worst 1.4; formation energies were 0.5 eV off for Schottky and Frenkel pairs, nearly all in halides, and a like calculation of neutral oxygen vacancies was 0.8 eV off."}, "notes": ["Where Zr has a partly filled d or f shell, its levels are less sure, since r²SCAN misplaces such a shell.", "The remaining notes are on the crystal's structure and ground state.", "The ground state's two gaps alone don't show whether spin–orbit coupling has inverted the bands.", "Without spin–orbit coupling, the gap in r²SCAN+rVV10 of a compound of Pb, Bi or Po can be far wider than the real one, as it is in PbTe and Bi₂Te₃.", "With spin–orbit coupling a gap in r²SCAN+rVV10 is usually too narrow, unless the bands are inverted, so it needn't be nearer the real one than the gap without."], "caution": "Some of these results are doubtful; see the notes after them.", "values": {"host_band_gap_eV": 0.84, "stable_charges": [1, 0], "transition_levels": [{"charges": "+1/0", "above_valence_band_eV": 0.84, "below_conduction_band_eV": 0.0, "kind": "shallow donor"}], "formation_energy_with_fermi_level_at_valence_band_top_eV": {"+1": 0.01, "0": 0.85}, "formation_energy_with_fermi_level_in_mid_gap_eV": 0.43, "growth_for_these_energies": {"favours_the_defect": "most", "chemical_potentials_from_elements_at_0_K_eV": {"Zr": -4.03, "Bi": -0.43}, "in_equilibrium_with": ["solid Bi₈Se₉ from the Materials Project", "solid ZrSe₂ from the Materials Project"]}}, "structure": {"cell": {"a": 14.923, "b": 4.044, "c": 9.557, "beta": 93.8}, "sites": [["Bi", "4i", 0.0217, 0, 0.2916], ["Bi", "4i", 0.2331, 0, 0.6989], ["Se", "4i", 0.1705, 0, 0.1391], ["Se", "4i", 0.3597, 0, 0.5049], ["Se", "4i", 0.4323, 0, 0.1439]], "relaxed_in": "r²SCAN+rVV10", "starting_structure": "a calculated one from the Materials Cloud three-dimensional crystals database, as copied in the data set Massive Atomic Diversity"}, "ground_state": {"method": "r²SCAN+rVV10", "program": "our DFT code", "energy_above_hull_meV_per_atom": 62, "magnetic_order": "none"}, "notes_on_the_results": {"notes": ["Charges from +1 to −1 were calculated, in a supercell of 50 atoms whose images lie 9.6 Å apart. There, at one mean-value k-point, away from Γ, VASP relaxed ten defect structures with PBEsol, and then, with r²SCAN+rVV10, the best at each charge that the defect held. A relaxation stops, often at its first step in the second functional, once it is predicted to gain under 4 meV more in the first or 8 meV in the second, and that gain is counted. One that runs out of steps may have up to 50 meV left. The size correction (after Kumagai and Oba) uses a static permittivity of 14 to 81 by axis. Of two sites it is on the one that is lowest at a charge of +1, by 0.22 eV in PBEsol. Its other charges were started only there, and on another site its levels may differ.", "Aligned by the mean electrostatic potential, HSE06's valence-band top lies 0.17 eV below r²SCAN+rVV10's, and its conduction-band bottom 0.09 eV above r²SCAN+rVV10's, whose gap is 0.59 eV with the supercell's settings. These values leave out spin–orbit coupling, which narrows the ground state's gap by 0.23 eV. Unless it is said below, a deep level stays put while those edges move, so its depth changes by that edge's shift.", "The level (+1/0) is shallow: no deeper state of its electron was found by a search that began in PBEsol, and a hydrogen-like model with a calculated band mass of 0.2 free-electron masses binds it by under 0.01 eV.", "At a charge of +1, it has 7 Se at 2.73 to 2.91 Å, where Bi had 5 Se at 2.73 to 3.07 Å, and lies 0.3 Å off the site.", "With the Fermi level at the valence-band top, the formation energy is 2.23 eV at a charge of −1. By these runs that charge is never stable, and in a larger cell the defect may not keep it.", "Places off the site weren't searched at a charge of +1, and so small an ion may lie lower at one. Only the nearest neighbours are listed, so longer bonds may be left out.", "The remaining notes are on the crystal's structure and ground state.", "The crystal lies 62 meV per atom above another structure of this formula, a measured one (COD 9011965) in space group R-3m."]}, "run_times": {"this_property": ["Our DFT code, r²SCAN single point, 2 runs (10 atoms): 9 s (40 k-points) and 14 s (144 k-points) on 4 vCPUs (AMD EPYC).", "Our DFT code, r²SCAN single point with band energies (10 atoms, 96 k-points, bands at 140 k-points): 14 s on 16 vCPUs (AMD EPYC).", "Our DFT code, r²SCAN single point with band energies, 5 runs (10 atoms): from 15 s (81 k-points, bands at 4 k-points) to 21 s (96 k-points, bands at 39 k-points) on 4 vCPUs (AMD EPYC), summing to 87 s.", "Our DFT code, HSE06 single point with band energies (10 atoms, 60 k-points, bands at 6 k-points): 3.0 min on 16 vCPUs (AMD EPYC).", "Our DFT code, r²SCAN DFPT Γ-point phonons, permittivity and Born charges with their ground state (10 atoms, 144 k-points, further k-points of its own for the field's response): 2.1 min on 16 vCPUs (AMD EPYC).", "pydefect, finite-size charge corrections, 9 runs: 2 to 3 s each on 4 vCPUs, summing to 21 s.", "Its runs, timed or not, include those on the perfect crystal, and any on an element, but not those behind its hull of competing phases."]}}